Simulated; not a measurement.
{"material": "amorphous SiO₂/largely crystalline HfO₂ with an oxide layer of 50% Ce and 50% In", "family": "dipole layers between amorphous silica and largely crystalline hafnia", "design": {"dopant": "Ce", "codopant": "In", "share": 50}, "added_cations_1e14_per_cm2": {"Ce": 3.63, "In": 3.63}, "method": "Learned potentials made this structure. NEP89 quenched the two films, and PET-MAD relaxed them, and then, with every mass set to 25 u, melted the middle of the stack at 5000 K, held it at 3200 K for 4.5 ps, cooled it to 1400 K in 9 ps and then to 100 K, and relaxed it. r²SCAN at 500 eV (PAW, Γ point, dipole correction) then relaxed it for up to 12 steps, towards 0.12 eV/Å. Atoms tagged 0 stayed where the potentials put them, and those tagged 2 moved as one body. The undoped stacks' and crystalline oxides' values were calculated beforehand in the DFT code, with the same PAW files. A threshold shift is the vacuum step of a blank, which is the same stack with a layer of HfO₂, less this stack's.", "check_against_measurements": "This method missed its check: for six elements, differences between mean shifts were 0.32 V off, where 0.25 was allowed and predicting no change gives 0.44. That supports a large change's direction, and not its size. The other quantities are unchecked. No measured shift was compared for Ce. No measured shift was compared for In.", "limits": "There is no silicon channel, gate metal or fixed charge, and the layer was put at the interface by hand. The potentials have no explicit long-range electrostatics. PET-MAD's energies favour large dipoles more than r²SCAN's do, so it probably exaggerates differences between layers. The slab's free faces can set its gap. The melt's height is fixed by an assumed volume for each oxide, which the added thickness mostly repeats.", "note": "This is one small glass. Its step scatters from glass to glass by 0.6 to 1.2 V, depending on the layer, so only the mean of many is a prediction. A state's shares are as the DFT code divides it among the atoms, and another division would give other shares.", "zero_of_the_shifts": "The blank only adds HfO₂ to HfO₂, which should shift nothing, yet its vacuum step lies 0.26 ± 0.05 V from that of the stack with no layer, for an unknown cause. So the zero of these shifts is unsure by about that much, and those from the blank were mostly more negative than the measured ones.", "threshold_shift_of_all_cells_V": {"mean": -0.339, "standard_error": 0.061, "cells": 121, "mean_from_the_stack_with_no_layer": -0.083}, "r2SCAN": {"vacuum_step_hafnia_less_silica_eV": -0.827, "slab_gap_eV": 1.362, "highest_filled_state_shares": {"O": 0.94, "Si": 0.0, "Hf": 0.04, "In": 0.02, "Ce": 0.0}, "lowest_empty_state_shares": {"O": 0.03, "Si": 0.0, "Hf": 0.0, "In": 0.0, "Ce": 0.97}, "threshold_shift_V": -0.722, "largest_force_left_eV_per_angstrom": 0.11, "dopants": {"Ce": {"effective_coordination_number": 3.85, "oxygen_bond_angstrom": 2.186, "share_of_its_oxygens_on_Si": 0.38, "share_of_its_oxygens_on_Hf": 0.5}, "In": {"effective_coordination_number": 4.66, "oxygen_bond_angstrom": 2.115, "share_of_its_oxygens_on_Si": 0.11, "share_of_its_oxygens_on_Hf": 0.78}}, "Si_O_Si_bridges": 43, "oxygens_on_one_Si": 10, "O_O_bonds": 0}, "structure_from_the_learned_potentials": {"cell_angstrom": [10.5, 10.5, 29.0], "elements": "O O Si O O O O O O O Si O O O Si Si O O Si Si O O Si Si O O Si O Si Si O Si Si Si Si Si O Si Si O Si O Si O O O O O Si O O O O O O Si O O O O O O O Si O O Si O O O O O Hf O O Hf O O O O O Hf Hf Hf O Hf O O O O Hf O O O Hf O O Hf Hf O O O O O O O Hf O O O Hf Hf Hf O O O O O O O O Hf O O O Hf Hf Hf O Hf O Hf O O Hf O O O O Hf Hf Hf O O In In O O Ce O Ce Ce O O O O O O O O O In O Ce O In", "tags": "0101110100101101000010010111110001110000000001010000111101111101111110002112122122111122222122111122112112122111211221212211211212222112112212211111111111111111111111", "positions_angstrom": [[8.918, 8.432, 8.221], [2.892, 0.381, 12.004], [9.775, 1.052, 6.987], [7.231, 9.394, 9.904], [9.717, 8.389, 10.587], [5.259, 0.478, 10.857], [4.837, 8.443, 7.819], [0.529, 8.437, 15.163], [6.283, 1.078, 8.435], [0.777, 1.049, 6.4], [4.624, 8.112, 13.699], [5.702, 6.305, 5.39], [0.51, 0.318, 10.872], [4.598, 6.425, 9.765], [7.134, 6.383, 6.263], [1.331, 0.009, 12.242], [3.78, 4.45, 5.136], [2.109, 9.531, 5.275], [1.842, 8.138, 6.116], [5.511, 2.351, 7.789], [6.034, 4.055, 14.091], [2.535, 3.349, 7.089], [4.111, 5.93, 5.786], [8.229, 5.115, 10.028], [6.579, 3.515, 7.566], [1.158, 8.899, 12.333], [0.355, 1.53, 9.832], [2.484, 6.089, 11.526], [10.198, 8.207, 12.105], [8.387, 8.231, 9.696], [4.159, 5.885, 7.41], [8.142, 3.76, 7.288], [2.794, 3.078, 8.658], [9.983, 3.845, 11.878], [1.386, 5.854, 12.702], [1.936, 7.624, 15.157], [8.94, 2.442, 6.688], [2.239, 0.499, 5.973], [9.228, 8.556, 6.63], [8.087, 7.658, 5.861], [5.133, 6.892, 8.253], [8.111, 5.044, 6.263], [3.501, 2.99, 5.825], [4.367, 2.756, 8.858], [4.866, 2.257, 6.315], [10.321, 2.7, 10.788], [2.849, 6.98, 5.467], [6.97, 4.391, 10.722], [3.508, 9.333, 8.148], [3.264, 0.193, 7.254], [6.653, 6.576, 7.805], [2.259, 8.384, 7.685], [7.873, 6.707, 9.928], [0.004, 6.714, 12.596], [0.825, 4.312, 12.702], [4.012, 9.997, 11.215], [0.204, 7.961, 6.173], [2.648, 4.47, 9.504], [7.576, 1.344, 10.954], [4.391, 4.254, 11.487], [4.451, 8.816, 12.224], [0.553, 0.681, 13.486], [8.663, 4.085, 8.799], [6.665, 0.444, 9.968], [3.446, 9.549, 9.749], [9.52, 5.093, 10.978], [3.587, 5.322, 10.556], [1.792, 1.958, 9.215], [8.759, 3.34, 12.823], [9.102, 10.183, 6.378], [2.8, 1.732, 5.042], [9.939, 0.973, 8.607], [10.326, 7.964, 23.531], [7.014, 5.42, 18.472], [8.41, 0.074, 20.21], [6.826, 2.717, 23.534], [1.546, 5.125, 20.264], [1.579, 4.01, 23.905], [3.326, 1.241, 22.144], [2.531, 7.537, 19.711], [10.325, 9.216, 21.948], [3.326, 2.715, 23.531], [8.052, 3.539, 14.92], [8.76, 6.574, 18.603], [1.623, 10.34, 20.139], [4.562, 5.104, 15.029], [8.576, 1.571, 23.958], [3.326, 6.492, 22.146], [6.827, 6.491, 22.145], [8.575, 9.26, 23.906], [8.577, 5.379, 22.433], [6.901, 10.189, 17.978], [10.327, 6.494, 22.142], [1.575, 1.569, 23.956], [1.827, 1.24, 18.422], [8.328, 5.562, 14.981], [1.563, 2.516, 20.155], [10.495, 3.791, 19.66], [3.326, 7.966, 23.533], [5.076, 1.569, 23.957], [10.136, 0.385, 18.012], [10.496, 7.804, 18.632], [10.326, 1.243, 22.145], [2.985, 3.965, 15.15], [4.911, 6.821, 16.35], [5.077, 6.819, 23.958], [3.413, 9.223, 19.796], [6.825, 9.215, 21.949], [10.325, 3.966, 21.951], [8.952, 8.8, 12.964], [6.754, 9.284, 19.773], [8.177, 1.274, 18.151], [6.828, 7.964, 23.532], [10.313, 5.302, 18.231], [4.696, 6.527, 13.576], [5.072, 4.01, 23.906], [8.573, 4.011, 23.908], [5.285, 4.361, 16.799], [6.826, 1.242, 22.146], [8.127, 7.6, 16.959], [8.579, 6.819, 23.958], [5.076, 0.129, 22.433], [3.575, 2.33, 18.521], [3.284, 8.529, 14.692], [3.326, 3.966, 21.948], [7.057, 3.928, 19.863], [5.086, 5.998, 18.123], [1.575, 0.13, 22.43], [8.803, 2.73, 19.448], [5.076, 5.38, 22.433], [5.076, 9.26, 23.906], [8.575, 0.13, 22.432], [6.826, 3.964, 21.95], [5.089, 4.77, 20.174], [3.168, 3.825, 19.837], [1.574, 9.26, 23.904], [8.728, 5.143, 20.325], [5.211, 8.041, 18.886], [3.326, 9.214, 21.948], [10.326, 2.715, 23.534], [1.536, 6.467, 18.44], [1.575, 5.38, 22.433], [1.575, 6.819, 23.958], [8.174, 7.908, 19.909], [5.297, 2.368, 17.216], [0.212, 10.435, 15.758], [6.411, 2.265, 19.0], [5.077, 10.298, 20.381], [6.119, 3.11, 12.073], [0.877, 3.033, 17.885], [8.343, 7.688, 14.966], [4.963, 9.308, 16.607], [7.543, 2.446, 16.617], [2.149, 7.061, 16.644], [5.91, 8.7, 14.534], [7.114, 1.756, 13.843], [1.951, 6.328, 14.151], [8.759, 10.226, 15.174], [9.858, 2.773, 15.188], [1.754, 1.103, 16.323], [3.184, 10.043, 18.006], [1.282, 3.104, 15.782], [4.958, 0.697, 16.128], [8.695, 0.696, 13.21], [3.235, 5.199, 18.342], [10.154, 9.453, 19.744]]}, "structure_after_r2SCAN": {"cell_angstrom": [10.5, 10.5, 29.0], "elements": "O O Si O O O O O O O Si O O O Si Si O O Si Si O O Si Si O O Si O Si Si O Si Si Si Si Si O Si Si O Si O Si O O O O O Si O O O O O O Si O O O O O O O Si O O Si O O O O O Hf O O Hf O O O O O Hf Hf Hf O Hf O O O O Hf O O O Hf O O Hf Hf O O O O O O O Hf O O O Hf Hf Hf O O O O O O O O Hf O O O Hf Hf Hf O Hf O Hf O O Hf O O O O Hf Hf Hf O O In In O O Ce O Ce Ce O O O O O O O O O In O Ce O In", "tags": "0101110100101101000010010111110001110000000001010000111101111101111110002112122122111122222122111122112112122111211221212211211212222112112212211111111111111111111111", "positions_angstrom": [[8.918, 8.432, 8.221], [2.995, 0.431, 11.969], [9.775, 1.052, 6.987], [7.31, 9.429, 9.94], [9.841, 8.357, 10.49], [5.332, 0.56, 10.819], [4.837, 8.443, 7.819], [0.794, 8.577, 15.021], [6.283, 1.078, 8.435], [0.777, 1.049, 6.4], [4.859, 8.168, 13.52], [5.702, 6.305, 5.39], [0.556, 0.329, 10.845], [4.63, 6.42, 9.754], [7.134, 6.383, 6.263], [1.44, 0.042, 12.181], [3.78, 4.45, 5.136], [2.109, 9.531, 5.275], [1.842, 8.138, 6.116], [5.511, 2.351, 7.789], [6.287, 4.163, 13.926], [2.535, 3.349, 7.089], [4.111, 5.93, 5.786], [8.27, 5.14, 10.021], [6.579, 3.515, 7.566], [1.303, 8.928, 12.226], [0.394, 1.528, 9.795], [2.54, 6.163, 11.445], [10.342, 8.244, 12.002], [8.437, 8.241, 9.704], [4.159, 5.885, 7.41], [8.142, 3.76, 7.288], [2.794, 3.078, 8.658], [10.111, 3.895, 11.801], [1.49, 5.92, 12.647], [2.191, 7.763, 14.999], [8.94, 2.442, 6.688], [2.239, 0.499, 5.973], [9.228, 8.556, 6.63], [8.087, 7.658, 5.861], [5.133, 6.892, 8.253], [8.111, 5.044, 6.263], [3.501, 2.99, 5.825], [4.367, 2.756, 8.858], [4.866, 2.257, 6.315], [10.422, 2.734, 10.73], [2.849, 6.98, 5.467], [7.025, 4.433, 10.734], [3.508, 9.333, 8.148], [3.264, 0.193, 7.254], [6.653, 6.576, 7.805], [2.259, 8.384, 7.685], [7.898, 6.735, 9.95], [0.092, 6.767, 12.569], [0.944, 4.373, 12.633], [4.1, 10.061, 11.151], [0.204, 7.961, 6.173], [2.643, 4.467, 9.501], [7.66, 1.397, 10.892], [4.407, 4.253, 11.455], [4.63, 8.852, 12.057], [0.678, 0.735, 13.41], [8.663, 4.085, 8.799], [6.739, 0.477, 9.943], [3.467, 9.603, 9.73], [9.612, 5.134, 10.908], [3.617, 5.326, 10.523], [1.833, 1.913, 9.177], [8.912, 3.374, 12.75], [9.102, 10.183, 6.378], [2.8, 1.732, 5.042], [9.939, 0.973, 8.607], [10.677, 8.083, 23.266], [7.362, 5.523, 18.214], [8.73, 0.198, 19.932], [7.176, 2.835, 23.269], [1.883, 5.236, 20.005], [1.929, 4.128, 23.64], [3.676, 1.36, 21.879], [2.889, 7.647, 19.476], [10.675, 9.334, 21.683], [3.676, 2.833, 23.266], [8.306, 3.646, 14.785], [9.096, 6.676, 18.386], [1.968, 10.45, 19.864], [4.823, 5.201, 14.875], [8.927, 1.689, 23.693], [3.676, 6.61, 21.881], [7.178, 6.61, 21.88], [8.925, 9.378, 23.641], [8.927, 5.497, 22.168], [7.174, 10.31, 17.733], [10.677, 6.612, 21.877], [1.925, 1.687, 23.691], [2.186, 1.354, 18.168], [8.583, 5.64, 14.882], [1.901, 2.618, 19.909], [10.836, 3.902, 19.407], [3.677, 8.084, 23.268], [5.426, 1.687, 23.692], [10.433, 0.494, 17.761], [10.832, 7.905, 18.395], [10.676, 1.361, 21.88], [3.264, 4.049, 14.898], [5.254, 6.927, 16.129], [5.427, 6.937, 23.693], [3.758, 9.333, 19.551], [7.176, 9.333, 21.684], [10.676, 4.085, 21.686], [9.104, 8.893, 12.827], [7.08, 9.377, 19.525], [8.488, 1.364, 17.949], [7.178, 8.082, 23.268], [10.647, 5.416, 17.967], [4.911, 6.586, 13.391], [5.422, 4.128, 23.641], [8.923, 4.13, 23.643], [5.597, 4.444, 16.608], [7.177, 1.36, 21.881], [8.378, 7.736, 16.784], [8.929, 6.937, 23.693], [5.426, 0.247, 22.168], [3.921, 2.43, 18.282], [3.543, 8.622, 14.491], [3.676, 4.084, 21.683], [7.398, 4.036, 19.608], [5.433, 6.112, 17.911], [1.925, 0.248, 22.165], [9.14, 2.862, 19.173], [5.426, 5.498, 22.168], [5.426, 9.378, 23.641], [8.925, 0.249, 22.168], [7.176, 4.082, 21.685], [5.43, 4.892, 19.903], [3.503, 3.936, 19.577], [1.924, 9.378, 23.639], [9.077, 5.262, 20.063], [5.55, 8.146, 18.658], [3.677, 9.332, 21.683], [10.677, 2.834, 23.269], [1.876, 6.572, 18.228], [1.926, 5.498, 22.168], [1.925, 6.937, 23.693], [8.533, 8.028, 19.678], [5.624, 2.425, 17.003], [0.435, 10.568, 15.587], [6.73, 2.361, 18.81], [5.424, 10.419, 20.116], [6.146, 3.099, 12.029], [1.266, 3.181, 17.659], [8.536, 7.771, 14.801], [5.284, 9.434, 16.381], [7.797, 2.525, 16.429], [2.511, 7.233, 16.471], [6.18, 8.772, 14.284], [7.257, 1.809, 13.737], [2.108, 6.424, 14.054], [8.941, 10.292, 15.033], [10.101, 2.87, 15.08], [2.033, 1.222, 16.093], [3.557, 10.166, 17.753], [1.551, 3.222, 15.557], [5.253, 0.809, 15.814], [8.8, 0.742, 13.092], [3.573, 5.316, 18.094], [10.49, 9.564, 19.493]]}, "run_times": ["melt and quench of 2 cells with the learned potential PET-MAD, 64 runs (166 atoms): 2,064 to 6,425 s each on 4 vCPUs (AMD EPYC, Intel Xeon).", "r²SCAN relaxation, 127 runs (166 atoms): 439 to 4,465 s each on 16 vCPUs (AMD EPYC, Intel Xeon).", "HSE06 single point, 4 runs (166 atoms): 802 to 1,595 s each on 16 vCPUs (AMD EPYC, Intel Xeon).", "r²SCAN relaxation, with no result as it passed its time limit: 21,604 s on 16 vCPUs (AMD EPYC)."]}